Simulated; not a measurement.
{"formula": "PbAs2O4", "space_group": "P2_1/c", "property": "orbital make-up of the electronic states", "method": {"name": "r²SCAN, with Löwdin's projections of the states", "program": "our DFT code", "known_error": "In our tests on 61 crystals, our DFT code and VASP agreed within 0.05 eV on a centre and 1 point on a share nine times in ten, but another choice of orbitals often changes a share by 10 to 60% of itself, and typically moves a centre by 0.1 eV, or by 0.3 for an early metal's d and 0.7 for a metal's p."}, "notes": ["Our DFT code projects the states on free atoms' orbitals, made orthogonal by Löwdin's method, and our own script averages over energy, so counts and shares are approximate.", "A shell's centre is the mean energy of the middle 80% of its filled states, over all its element's atoms, and its marks are the means around their 10% and 90% points. Its count includes its share of the bonds, so a formally empty shell has one too.", "What a shell has below the lowest energy that is counted, as in the 2s bands of N, O and F, is left out, so its count can be short.", "Energies are from the valence-band top, and states are counted down to −12 eV, or −17 for Pb 6s and As 4s. A shell may have gaps between its marks, so its centre is a mean and needn't be a level. Weight in a distant band can pull a mark far out, and the centre too.", "The shares of the highest filled and the lowest empty state are means over any states that are degenerate with them. Those within 0.3 eV can differ, since a flatter band nearby can outweigh that state.", "The rest of the states lies in shells that aren't named, such as most elements' outer s, or in no orbital, as between the atoms.", "These states are calculated without spin–orbit coupling, which would split Pb 6p.", "The remaining notes are on the crystal's structure and ground state.", "The gap in r²SCAN is typically 20 to 30% too narrow, by our tests.", "With spin–orbit coupling a gap in r²SCAN is usually too narrow, so it needn't be nearer the real one than the gap without."], "caution": "The crystal's structure or ground state is in some doubt; see the notes after the results.", "values": {"filled_shells": {"Pb 6s": {"electrons_per_atom": 1.8, "centre_eV": -5.68, "lower_mark_eV": -8.3, "upper_mark_eV": -1.1}, "Pb 6p": {"electrons_per_atom": 1.0, "centre_eV": -3.05, "lower_mark_eV": -6.0, "upper_mark_eV": -1.0}, "As 4s": {"electrons_per_atom": 1.3, "centre_eV": -7.26, "lower_mark_eV": -11.0, "upper_mark_eV": -0.9}, "As 4p": {"electrons_per_atom": 1.8, "centre_eV": -3.91, "lower_mark_eV": -6.6, "upper_mark_eV": -0.9}, "O 2p": {"electrons_per_atom": 4.9, "centre_eV": -3.32, "lower_mark_eV": -7.4, "upper_mark_eV": -1.1}}, "shares_within_0.3_eV_of_the_valence_band_top_percent": {"O 2p": 59, "As 4s": 13, "As 4p": 13, "Pb 6s": 9, "Pb 6p": 4, "the rest": 2}, "shares_within_0.3_eV_of_the_conduction_band_bottom_percent": {"Pb 6p": 48, "As 4p": 25, "O 2p": 9, "Pb 6s": 2, "As 4s": 1, "the rest": 16}, "shares_of_the_highest_filled_state_percent": {"O 2p": 58, "As 4s": 17, "As 4p": 14, "Pb 6s": 6, "Pb 6p": 3, "the rest": 2}, "shares_of_the_lowest_empty_state_percent": {"Pb 6p": 53, "As 4p": 22, "O 2p": 6, "As 4s": 2, "Pb 6s": 1, "the rest": 16}}, "structure": {"cell": {"a": 7.128, "b": 11.976, "c": 6.241, "beta": 113.54}, "sites": [["Pb", "4e", 0.0145, 0.1545, 0.0875], ["As", "4e", 0.293, 0.0843, 0.7062], ["As", "4e", 0.3765, 0.6419, 0.998], ["O", "4e", 0.1834, 0.7274, 0.8104], ["O", "4e", 0.1887, 0.1962, 0.5181], ["O", "4e", 0.2106, 0.5241, 0.9833], ["O", "4e", 0.4445, 0.5907, 0.762]], "relaxed_in": "r²SCAN", "starting_structure": "a measured one from the Crystallography Open Database"}, "ground_state": {"method": "r²SCAN", "program": "our DFT code", "energy_above_hull_meV_per_atom": 0, "magnetic_order": "none"}, "notes_on_the_results": {"notes": ["The remaining notes are on the crystal's structure and ground state.", "The ground state's band edges weren't searched for again with spin–orbit coupling, so its gap with that may be too wide."]}, "run_times": {"this_property": ["Our DFT code, r²SCAN single point with density of states (28 atoms, 60 k-points, 450-point k-mesh for the density of states): 84 s on 16 vCPUs (AMD EPYC)."]}}